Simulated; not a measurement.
{"formula": "Pr2CuO4", "space_group": "Cmce", "property": "band gap and magnetic moments under pressure", "method": {"name": "r²SCAN, from cells of slightly less and more volume with the shape and atoms relaxed, at 0 K", "program": "our DFT code", "known_error": "In our tests of r²SCAN on nine mostly stiff crystals without moments, the gap's dE/d ln V was on average 1.0 eV from the measured one and its dE/dP 7 meV per GPa, though a soft crystal's error per GPa can be many times that, and those tests say nothing of a magnet's slopes; none of those tests used our PAW files with 4f in the core."}, "notes": ["With 4f held in the core, the band edges are those of the other electrons, and the real crystal may have a 4f level between them.", "The remaining notes are on the crystal's structure and ground state.", "A real form can lie above another if it is made at high pressure or temperature. DFT can also misrank two forms, as r²SCAN puts rutile above anatase, and hcp Co above bcc.", "Pr is calculated as trivalent, with its 4f electrons held in the core, so their moment and levels are left out. Its PAW file is pslibrary's, regenerated with an added f projector that was set by agreement with VASP.", "Pr's filled 4f level can really lie above the anions' bands, and narrow the gap greatly.", "r²SCAN can choose the wrong magnetic order, or give one to a crystal that really has none."], "caution": "Some of these results are doubtful; see the notes after them.", "values": {"gap_slope_with_pressure_meV_per_GPa": null, "gap_slope_with_log_volume_eV": null, "least_direct_gap_slope_with_log_volume_eV": -0.56, "log_moment_slope_with_log_volume": 0.41, "hydrostatic_bulk_modulus_GPa": 138}, "measured": ["Measured on Pr2CuO4 (I4/mmm): bulk modulus 160 GPa (powder, 300 K, X-ray diffraction under pressure).", "Measured on Pr2CuO4 (I4/mmm): bulk modulus 165 GPa (powder, 30 K, X-ray diffraction under pressure)."], "structure": {"cell": {"a": 5.263, "b": 13.001, "c": 5.446}, "sites": [["Pr", "8f", 0, 0.1382, 0.4875], ["Cu", "4a", 0, 0, 0], ["O", "8e", 0.25, 0.4884, 0.25], ["O", "8f", 0, 0.1843, 0.0537]], "relaxed_in": "r²SCAN", "starting_structure": "a calculated one from the Materials Project"}, "ground_state": {"method": "r²SCAN", "program": "our DFT code", "energy_above_hull_meV_per_atom": 28, "band_gap_eV": 0.92, "magnetic_order_without_4f_moments": "antiferromagnetic"}, "notes_on_the_results": {"notes": ["With 2% less and more volume (steps of 0.02 in ln V), and the shape and atoms relaxed, in the same magnetic order, the pressure changes by +2.88 and −2.64 GPa, which is a bulk modulus of 138 GPa. Each 1% of volume changes a by 0.24%, b by 0.19% and c by 0.57%.", "The r²SCAN gap changes by +6 meV when squeezed and by −17 meV when stretched. Those make no single slope, as the top of the valence bands moves to another k-point when stretched. The squeezed side alone gives a dE/d ln V of −0.31 eV and the stretched side −0.85, and neither counts as a result.", "The least direct gap changes by +10 meV when squeezed and by −12 meV when stretched, so its dE/d ln V is −0.56 eV and its dE/dP is 4.1 meV per GPa.", "The integral of the spin density's size, which is 0.10 μB per atom, changes by −0.88% when squeezed and by +0.75% when stretched, so d ln m/d ln V is 0.41.", "A slope of under 1 eV in the volume is within the method's error, so even its sign is unsure.", "The remaining notes are on the crystal's structure and ground state.", "The crystal lies 28 meV per atom above another structure of this formula, a measured one (COD 1539848) in space group I4/mmm.", "Without a U, the gap in r²SCAN of a compound with moments on an open d shell can be several times too narrow."]}, "run_times": {"this_property": ["Our DFT code, r²SCAN relaxation in a fixed cell, 6 runs (14 atoms, 200 k-points, spin-polarised): from 16 s (1 step) to 36 s (5 steps) on 16 vCPUs (AMD EPYC), summing to 2.5 min.", "Our DFT code, r²SCAN single point with band energies, 3 runs (14 atoms, 200 k-points, bands at 67 k-points, spin-polarised): 15 to 17 s each on 16 vCPUs (AMD EPYC), summing to 48 s.", "Together these used 53 vCPU-minutes."]}}